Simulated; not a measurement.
{"material": "CuSe2", "space_group": "Pa-3 (205)", "method": "Plane-wave PAW DFT in our DFT code, on a perfect, fully ordered crystal, which may really be disordered, or stable only at another pressure or temperature. The main method, r²SCAN, relaxed it at 0 K within its space group, and searched its primitive cell for a lower electronic or magnetic state. Its Fermi surface is in r²SCAN, PBEsol, LAK (the meta-GGA of Lebeda, Aschebrock and Kümmel), HSE06 and r²SCAN with spin–orbit coupling, all from that structure and any moments, with no further search. Spin–orbit coupling is left out unless it's named. The interpolated bands were cut into sheets at a row of energies, for a thermal mean at 295 K, and Chambers's formula was summed over the electrons' semiclassical orbits on them, without magnetic breakdown. Except in any section on phonons, the scattering isn't calculated. Every state is assumed to have either the same mean free path λ or the same relaxation time, whose size then cancels from the weak-field Hall coefficient.", "definitions": "The Hall tensor R is that of E = (R B) × J, and is negative for electrons. Its mean is a third of its trace. The Hall density is 1/|eR|, from that mean, and counts the carriers only for a single round pocket. ρλ is the resistivity times an equal path, and its mean is that of the mean conductivity. The Hall mobility is the size of the mean R over the mean resistivity, so in an anisotropic metal it mixes directions. It's left out where the anisotropy is extreme, or puts it above the mobility for every choice of axes. The ballistic conductance is per area of the named plane. x lies along a, y in the plane of a and b, and z at right angles to both.", "tests": "Our tests, as shares of a Hall tensor's largest component (or of 0.5e-10 m³/C, if that is more), for assumed scattering: in the main method, finer meshes and sheets moved about 4,000 metals' tensors at 0 K by a median 0.3%, about one in 100 by over 10%, and the worst by 56%. Our own sum over the triangles stands in for the orbits where the usual sheets failed, where ρλ differs over tenfold between directions, or where the tensors at 0 and 295 K lie very far apart. In PBEsol, VASP with BoltzTraP2 repeated 131 cells of up to 8 atoms within a median 2.5% for equal paths and 5% for equal times, though a tenth were over about 20% off, and the worst 73%. The finer settings moved the mean transverse magnetoresistance at 100 T nm by a median 0.3% of itself and up to 20%, where it's over 0.001%. HSE06's k-mesh is twice as coarse as the others', and neither it nor the phonons' meshes were tested.", "lab_check": "Our Hall coefficients missed their lab check, which was fixed beforehand for equal paths. In 15 nonmagnetic compounds at room temperature, two of them silicides and none an aluminide, the main method's differed from the measured ones by a median 59%, with one sign wrong, and 5 of 14 elements' signs were wrong too. For equal times the compounds' differed by 57%, with no sign wrong. With the phonons' own scattering they differed by 39%, with no sign wrong, in the 14 that gave a value. Most of the measurements are of films or were read off figures, and three doubtful ones were left out. Other studies of three of our worst misses, which we looked for only afterwards, differ from those used by up to tenfold and lie nearer to ours, so these figures may overstate our errors up to twofold.", "series": ["The Cu–Se system: Hall coefficients", "Crystals in Pa-3 with 4 Cu and 8 X in the primitive cell: Hall coefficients"], "doubts": ["Some of these results are doubtful; see the notes after them."], "with_the_phonons'_scattering": "Its phonons weren't calculated, so its stability is unchecked too.", "Hall_coefficient_at_295_K_for_assumed_scattering_1e-10_m3_C": {"r²SCAN": {"equal_mean_free_paths": 2.03, "equal_relaxation_times": 3.44}, "PBEsol": {"equal_mean_free_paths": 1.93, "equal_relaxation_times": 3.21}, "LAK": {"equal_mean_free_paths": 2.09, "equal_relaxation_times": 3.62}, "HSE06": {"equal_mean_free_paths": 2.11, "equal_relaxation_times": 3.4}, "r²SCAN with spin–orbit coupling": {"equal_mean_free_paths": 2.06, "equal_relaxation_times": 3.43}}, "its_mean_for_equal_paths": {"sign": "All 5 methods with a value have it positive, though they share that assumption.", "range_across_methods_1e-10_m3_C": 0.18, "as_percent_of_their_mean_size": 8.8}, "from_that_mean": {"r²SCAN": {"sign": "as of holes", "Hall_density_1e22_per_cm3": 3.08, "Hall_density_per_atom": 0.592, "Hall_mobility_for_each_nm_of_path_cm2_V_s": 1.33}, "PBEsol": {"sign": "as of holes", "Hall_density_1e22_per_cm3": 3.23, "Hall_density_per_atom": 0.621, "Hall_mobility_for_each_nm_of_path_cm2_V_s": 1.27}, "LAK": {"sign": "as of holes", "Hall_density_1e22_per_cm3": 2.99, "Hall_density_per_atom": 0.575, "Hall_mobility_for_each_nm_of_path_cm2_V_s": 1.36}, "HSE06": {"sign": "as of holes", "Hall_density_1e22_per_cm3": 2.96, "Hall_density_per_atom": 0.568, "Hall_mobility_for_each_nm_of_path_cm2_V_s": 1.38}, "r²SCAN with spin–orbit coupling": {"sign": "as of holes", "Hall_density_1e22_per_cm3": 3.03, "Hall_density_per_atom": 0.582, "Hall_mobility_for_each_nm_of_path_cm2_V_s": 1.33}}, "by_band_in_r²SCAN_for_equal_paths": {"about": "The bands near the Fermi level, upwards in energy, but for those with next to no part. Two that a screw axis sticks together on a face of the zone count as one.", "bands": [{"percent_of_the_conductivity": 12.2, "part_of_the_mean_Hall_coefficient_1e-10_m3_C": 0.92}, {"percent_of_the_conductivity": 39.6, "part_of_the_mean_Hall_coefficient_1e-10_m3_C": 2.37}, {"percent_of_the_conductivity": 48.1, "part_of_the_mean_Hall_coefficient_1e-10_m3_C": -1.27}]}, "magnetoresistance": {"about": "The rise of the resistivity in a field, in % and to no finer than 0.001, for equal paths. It depends only on the field times the path. A mean is over fields and currents along x, y and z. These values have no lab check.", "transverse_mean": {"r²SCAN": {"100 T nm": 0.81, "1000 T nm": 25.0}, "PBEsol": {"100 T nm": 0.84, "1000 T nm": 26.0}, "LAK": {"100 T nm": 0.74, "1000 T nm": 24.0}, "HSE06": {"100 T nm": 0.75, "1000 T nm": 23.0}, "r²SCAN with spin–orbit coupling": {"100 T nm": 0.81, "1000 T nm": 25.0}}, "longitudinal_mean": {"r²SCAN": {"100 T nm": 0.36, "1000 T nm": 5.7}, "PBEsol": {"100 T nm": 0.43, "1000 T nm": 6.5}, "LAK": {"100 T nm": 0.3, "1000 T nm": 4.9}, "HSE06": {"100 T nm": 0.32, "1000 T nm": 5.2}, "r²SCAN with spin–orbit coupling": {"100 T nm": 0.27, "1000 T nm": 4.6}}}, "Fermi_surface": {"r²SCAN": {"rho_lambda_1e-16_ohm_m2": 15.3, "mean_speed_1e5_m_s": 4.46, "ballistic_conductance_1e15_S_m2": {"(001)": 0.469, "(110)": 0.486, "(111)": 0.509}}, "PBEsol": {"rho_lambda_1e-16_ohm_m2": 15.2, "mean_speed_1e5_m_s": 4.42, "ballistic_conductance_1e15_S_m2": {"(001)": 0.472, "(110)": 0.486, "(111)": 0.507}}, "LAK": {"rho_lambda_1e-16_ohm_m2": 15.3, "mean_speed_1e5_m_s": 4.36, "ballistic_conductance_1e15_S_m2": {"(001)": 0.466, "(110)": 0.484, "(111)": 0.508}}, "HSE06": {"rho_lambda_1e-16_ohm_m2": 15.2, "mean_speed_1e5_m_s": 5.43, "ballistic_conductance_1e15_S_m2": {"(001)": 0.468, "(110)": 0.487, "(111)": 0.511}}, "r²SCAN with spin–orbit coupling": {"rho_lambda_1e-16_ohm_m2": 15.4, "mean_speed_1e5_m_s": 4.37, "ballistic_conductance_1e15_S_m2": {"(001)": 0.463, "(110)": 0.481, "(111)": 0.504}}}, "at_0_K": {"Hall_coefficient_1e-10_m3_C": {"r²SCAN": {"equal_mean_free_paths": 2.02, "equal_relaxation_times": 3.42}}, "largest_change_of_a_component_with_finer_meshes_and_sheets_in_r²SCAN": {"equal_mean_free_paths": {"1e-10_m3_C": 0.002, "percent_of_the_largest_component": 0.1}, "equal_relaxation_times": {"1e-10_m3_C": 0.003, "percent_of_the_largest_component": 0.1}}}, "copper_calculated_likewise": {"Hall_coefficient_at_295_K_1e-10_m3_C": {"with_the_phonons'_scattering": {"r²SCAN": -0.399, "PBEsol": -0.389, "RPBE": -0.477}, "equal_mean_free_paths": {"r²SCAN": -0.357, "PBEsol": -0.358, "LAK": -0.35, "HSE06": -0.375}, "equal_relaxation_times": {"r²SCAN": -0.452, "PBEsol": -0.453, "LAK": -0.444, "HSE06": -0.472}}, "transverse_magnetoresistance_at_100_T_nm_percent": {"r²SCAN": 0.027, "PBEsol": 0.027, "LAK": 0.027, "HSE06": 0.028}}, "structure_in_r²SCAN": {"conventional_cell": {"lengths_A": [6.1309, 6.1309, 6.1309], "angles_deg": [90.0, 90.0, 90.0]}, "primitive_vectors_A": [[6.1309, 0.0, 0.0], [0.0, 6.1309, 0.0], [0.0, 0.0, 6.1309]], "fractional_sites": [["Cu", 0.0, 0.0, 0.0], ["Cu", 0.5, 0.0, 0.5], ["Cu", 0.0, 0.5, 0.5], ["Cu", 0.5, 0.5, 0.0], ["Se", 0.3899, 0.3899, 0.3899], ["Se", 0.1101, 0.6101, 0.8899], ["Se", 0.6101, 0.8899, 0.1101], ["Se", 0.8899, 0.1101, 0.6101], ["Se", 0.6101, 0.6101, 0.6101], ["Se", 0.8899, 0.3899, 0.1101], ["Se", 0.3899, 0.1101, 0.8899], ["Se", 0.1101, 0.8899, 0.3899]]}, "notes_on_the_results": {"doubts": ["In HSE06 the program warned of a possible lower state, with a gap or unpaired spins, though true metals can get that warning too. None was searched for."]}, "run_times": ["r²SCAN relaxation of the crystal, with a search for lower electronic states, in our DFT code (12 atoms): 71 s on 32 vCPUs (Intel Xeon).", "r²SCAN Fermi sheets at 295 K, with their orbits in a magnetic field, in our DFT code (12 atoms): 211 s on 16 vCPUs (AMD EPYC 9R45).", "r²SCAN Fermi sheets at 0 K, with their orbits in a magnetic field, in our DFT code, 2 runs (12 atoms): 21 to 62 s each on 16 vCPUs (AMD EPYC, Intel Xeon).", "PBEsol Fermi sheets at 295 K, with their orbits in a magnetic field, in our DFT code (12 atoms): 280 s on 16 vCPUs (AMD EPYC 9755).", "LAK Fermi sheets at 295 K, with their orbits in a magnetic field, in our DFT code (12 atoms): 342 s on 16 vCPUs (AMD EPYC 9755).", "HSE06 Fermi sheets at 295 K, with their orbits in a magnetic field, in our DFT code (12 atoms): 210 s on 16 vCPUs (Intel Xeon).", "r²SCAN with spin–orbit coupling Fermi sheets at 295 K, with their orbits in a magnetic field, in our DFT code (12 atoms): 137 s on 16 vCPUs (AMD EPYC 9755)."]}